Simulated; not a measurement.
{"formula": "YCoNiP2", "space_group": "I-4m2", "property": "electric field gradients and quadrupole couplings", "method": {"name": "r²SCAN", "program": "our DFT code", "known_error": "In our tests on 74 crystals, none a known magnet or with a U, 83 quadrupole couplings lay typically 10% from the measured ones, but small ones can be far off, and in four salts with nearly degenerate d orbitals Fe's Mössbauer splittings were mostly 1.6 to 3 times too large."}, "notes": ["The gradients are for atoms at rest. Vzz is the tensor's principal value of largest size. A coupling is the size of eQVzz/h, for the isotope's tabulated quadrupole moment Q (Stone, IAEA, INDC(NDS)-0833, 2021).", "The gradient at Ni is less sure than the known error says. In our repeats of gradients over 0.3 × 10²¹ V/m² that passed our other checks, our DFT code's and VASP's sizes differed by over a quarter at 17 of 48 sites of Ni and 12 of 44 of Ir, against 4% of all others.", "The gradients are those of the magnetic state, whose order, uneven filling of the orbitals or slight distortion can give a site a gradient or an asymmetry that the structure's symmetry forbids. Where it makes a site's atoms differ, the largest is given. An NQR line leaves out the hyperfine field of that order, which would split it.", "The remaining notes are on the crystal's structure and ground state.", "r²SCAN puts the magnetic metals Cr, Fe and Co too low in energy beside many of their compounds, so one that has been made can seem unstable, most of all where that element is among its competing phases.", "r²SCAN can give a metal moments that are too large, or that the real one lacks, and can choose the wrong order."], "caution": "Some of these results are doubtful; see the notes after them.", "structure": {"cell": {"a": 3.824, "c": 9.478}, "sites": [["Y", "2a", 0, 0, 0], ["Co", "2c", 0, 0.5, 0.25], ["Ni", "2d", 0, 0.5, 0.75], ["P", "4e", 0, 0, 0.3766]], "relaxed_in": "r²SCAN", "starting_structure": "a calculated one from the Open Quantum Materials Database"}, "values": {"sites": {"Y": {"Vzz_1e21_V_per_m2": -1.38, "asymmetry": 0.0}, "Co": {"Vzz_1e21_V_per_m2": -6.19, "asymmetry": 0.0, "Vzz_axis": "along c", "isotope": "59Co", "quadrupole_coupling_size_MHz": 62.8, "highest_NQR_line_MHz": 13.5}, "Ni": {"Vzz_1e21_V_per_m2": -1.17, "asymmetry": 0.0, "isotope": "61Ni", "quadrupole_coupling_size_MHz": 4.6, "highest_NQR_line_MHz": 2.3}, "P": {"Vzz_1e21_V_per_m2": 6.3, "asymmetry": 0.15}}}, "ground_state": {"method": "r²SCAN", "program": "our DFT code", "energy_above_hull_meV_per_atom": 27, "magnetic_order": "antiferromagnetic"}, "notes_on_the_results": {"notes": ["By Löwdin's projections, Co's d orbitals hold 7.99 electrons, and dxy + dx²−y² − (dxz + dyz)/2 − dz² is −0.20, with z along the axis of Vzz. These counts move charge from anions to cations, so they compare only between sites with like neighbours, and to about 0.03 electron. A positive imbalance makes Vzz more positive, but uneven p orbitals, which aren't counted, often outweigh it.", "At Y, Ni and P, a coarser mesh of k-points may change the gradient by up to a quarter, or by 0.04 × 10²¹ V/m² where it is small."]}, "run_times": {"this_property": ["Our DFT code, r²SCAN single point with electric field gradients, 2 runs (10 atoms, spin-polarised): 32 s (1,352 k-points) and 59 s (2,700 k-points) on 16 vCPUs (AMD EPYC).", "Our DFT code, r²SCAN single point (10 atoms, 648 k-points, spin-polarised): 75 s on 4 vCPUs (AMD EPYC).", "Together these used 29 vCPU-minutes."]}}